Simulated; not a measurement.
{"material": "amorphous Al₇₆Si₁₆Y₈ oxide", "family": "silicate glasses and oxynitrides", "design": {"base": "Al", "second": "Si", "second_percent": 16, "third": "Y", "third_percent": 8, "fourth": null, "fourth_percent": 0, "nitrogen": 0}, "nominal_atomic_percent": {"Al": 29.46, "O": 61.24, "Si": 6.2, "Y": 3.1}, "method": "The learned potential PET-MAD-S 1.6 cooled 6 melts of about 98 atoms (starting temperature 3100 to 3700 K) at 68 to 81 K/ps, with its pressure corrected to DFT's, to 45% of their starting temperature, and then to 300 K in a few ps. r²SCAN+rVV10 then relaxed each glass's atoms and volume at 0 K. Springs kept the hot anions from pairing. So fast a quench leaves more disorder than a real glass has, and the composition may really crystallise or unmix. VASP then calculated the cells in r²SCAN+rVV10 at one k-point, without spin. A cell counts as relaxed if no force is over 0.15 eV/Å. A learned potential proposes how the ions follow a strain or a field, and directions in which it slides are pinned. That can leave one cell's modulus a fifth too high. The moduli are Voigt's averages, an upper bound. Neighbours are counted within 1.32 times the cation's usual distance to its three nearest anions, and their means are over the cations. The mean bond length averages each kind of bond's median. The formation energy is from the elements' crystals and molecules, whose runs had their own cutoff and k-meshes, with no correction. The electrons' responses are plain r²SCAN's. The spectrum is of independent electrons on a finer mesh, with the empty bands raised by HSE06's shift. Tauc's line is fitted where α is 30,000 to 200,000 per cm, and no gap is given where it ends well below the cells' lowest transitions. The index is at 633 nm, from ε∞ in a finite field, with that spectrum's dispersion.", "check_against_measurements": {"summary": "Against measurements on dense films and bulk glasses of oxides and oxynitrides, this method's mean error, and its root-mean-square error in a change, were: density 1% low and 5% (45 cases); Young's modulus 18% low and 21% (29 cases); index 1% high and 3% (34 cases); dielectric constant κ 3% low and 37% (76 cases); Tauc gap 13% low and 23% (31 cases, and 1 with no value). Over amorphous materials of all sorts, they were 1% high and 2% for 50 bond lengths, and 1% high and 13% for 53 coordination numbers. No formation energy or thermal conductivity was compared.", "properties": {"density": {"bar": "met", "least_change_taken_as_resolved": "12%"}, "Young's modulus": {"bar": "missed, with an error in a change of 21% (23% among films), against a bar of 11% and 64% for predicting no change", "least_change_taken_as_resolved": "26%"}, "refractive index": {"bar": "missed, with an error in a change of 4.1% among films, against a bar of 3.5% and 19% for predicting no change", "least_change_taken_as_resolved": "7%"}, "dielectric constant κ": {"bar": "missed, with an error in a change of 37% (45% among films), against a bar of 15% and 90% for predicting no change", "least_change_taken_as_resolved": "45%"}, "Tauc gap": {"bar": "missed, with an error in a change of 23%, against a bar of 9% and 39% for predicting no change", "least_change_taken_as_resolved": "26%"}, "mean bond length": {"bar": "missed, with an error in a change of 2.7% among films, against a bar of 2% and 22% for predicting no change", "least_change_taken_as_resolved": "4%"}, "mean coordination number": {"bar": "missed, with an error in a change of 13% (15% among films), against a bar of 10% and 69% for predicting no change", "least_change_taken_as_resolved": "17%"}}}, "density_g_per_cm3": {"mean": 3.242, "standard_error": 0.035, "cells": 6}, "youngs_modulus_gpa": {"mean": 129.097, "standard_error": 4.468, "cells": 6}, "refractive_index": {"mean": 1.673, "standard_error": 0.007, "cells": 4}, "static_dielectric_constant": {"mean": 8.644, "standard_error": 0.422, "cells": 4}, "tauc_gap_ev": {"mean": 6.15, "standard_error": 0.027, "cells": 4}, "mean_coordination": {"mean": 4.607, "standard_error": 0.033, "cells": 6}, "mean_bond_length_angstrom": {"mean": 1.84, "standard_error": 0.005, "cells": 6}, "formation_energy_ev_per_atom": {"mean": -3.229, "standard_error": 0.007, "cells": 6}, "reuss_lower_bound_on_youngs_modulus_gpa": 112.822, "neighbours": {"Al": {"O": {"number": 4.5, "median_distance_angstrom": 1.805}}, "O": {"Al": {"number": 2.163, "median_distance_angstrom": 1.805}, "Si": {"number": 0.417, "median_distance_angstrom": 1.628}, "Y": {"number": 0.334, "median_distance_angstrom": 2.332}}, "Si": {"O": {"number": 4.081, "median_distance_angstrom": 1.628}}, "Y": {"O": {"number": 6.722, "median_distance_angstrom": 2.332}}}, "spectrum": {"note": "Near and below the gap it includes the defect states that so fast a quench leaves.", "photon_energy_ev": [5.1, 5.6, 6.1, 6.6, 7.1, 7.6, 8.1, 8.6, 9.1], "epsilon_2": [0.0, 0.004, 0.031, 0.095, 0.265, 0.553, 0.874, 1.216, 1.45]}, "notes_on_the_results": {"remarks": ["HSE06's highest filled and lowest empty levels at Γ, which may be a defect's, lie 5.63, 5.62, 5.79, 5.49 eV apart in the cells. It puts the six levels on each side of the gap 1.21 eV further apart, on average, than r²SCAN does.", "Tauc's line is fitted to the cells' mean r²SCAN spectrum of independent electrons, raised by that much, where α is 30,000 to 200,000 cm⁻¹. α first reaches 10,000 cm⁻¹ at 6.40 eV and 100,000 cm⁻¹ at 7.55 eV.", "The cells' own indices are 1.683, 1.688, 1.668, 1.655, and those cells' mean density is 3.235 g/cm³."]}, "run_times": ["melt and quench on the learned potential PET-MAD-S 1.6 (with VASP's single points, to correct its pressure), 6 runs (98 to 101 atoms): 2,218 to 7,025 s each on 4 vCPUs (AMD EPYC, Intel Xeon).", "r²SCAN+rVV10 relaxation in VASP, 6 runs (98 to 101 atoms): 264 to 440 s each on 16 vCPUs (AMD EPYC, Intel Xeon).", "r²SCAN response to a field in VASP, 4 runs (98 atoms): 652 to 938 s each on 16 vCPUs (AMD EPYC, Intel Xeon).", "r²SCAN+rVV10 force constants in VASP, 4 runs (98 atoms): 330 to 690 s each on 16 vCPUs (AMD EPYC, Intel Xeon).", "r²SCAN+rVV10 elastic constants in VASP, 6 runs (98 to 101 atoms): 651 to 964 s each on 16 vCPUs (AMD EPYC, Intel Xeon).", "HSE06 levels in VASP, 4 runs (98 atoms): 141 to 178 s each on 16 vCPUs (AMD EPYC).", "r²SCAN optical spectrum in VASP, 4 runs (98 atoms): 259 to 585 s each on 16 vCPUs (AMD EPYC, Intel Xeon)."]}